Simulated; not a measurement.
{"formula": "La3C3Cl2", "space_group": "P2_1/c", "property": "plasma frequency and Fermi velocity", "method": {"name": "r²SCAN", "program": "The DFT code and BoltzTraP2 26.3.1", "known_error": "In our tests on 28 metals, its plasma frequencies missed the measured ones by 13% in the median and were mostly too high, most of all in the magnets Fe and FeSn, at 1.7 and 2.6 times the measured."}, "notes": ["BoltzTraP2 interpolated the bands from 4944 irreducible k-points. The sums over the Fermi surface are at 300 K, without spin–orbit coupling. The plasma frequency is Drude's, unscreened. All electrons are taken to have one mean free path λ, which isn't calculated. Correlations that make electrons heavier are left out."], "values": {"plasma_frequency_eV": 2.18, "rms_fermi_velocity_1e5_m_per_s": 3.49, "resistivity_times_mean_free_path_1e-16_ohm_m2": 42.4, "lowest_plasma_frequency_eV": 0.41, "highest_plasma_frequency_eV": 3.39, "resistivity_times_mean_free_path_along_best_axis_1e-16_ohm_m2": 18.8, "resistivity_times_mean_free_path_along_worst_axis_1e-16_ohm_m2": 632}, "structure": {"cell": {"a": 7.8, "b": 12.947, "c": 6.974, "beta": 104.27}, "sites": [["La", "4e", 0.1183, 0.1785, 0.3657], ["La", "4e", 0.1907, 0.0072, 0.8766], ["La", "4e", 0.2652, 0.6507, 0.8639], ["C", "4e", 0.0051, 0.6324, 0.5278], ["C", "4e", 0.0585, 0.5295, 0.9712], ["C", "4e", 0.1133, 0.7043, 0.4784], ["Cl", "4e", 0.3846, 0.1856, 0.7631], ["Cl", "4e", 0.4494, 0.0574, 0.2622]], "relaxed_in": "r²SCAN", "starting_structure": "a calculated one from the Materials Project"}, "ground_state": {"method": "r²SCAN", "program": "dft", "energy_above_hull_meV_per_atom": 0, "magnetic_order": "none"}, "notes_on_the_results": {"notes": ["The plasma frequency is 3.39 eV along b, 1.59 along c and 0.41 normal to the bc plane, with a root mean square of 2.18. On their own k-mesh, these sums have 0.32 states per eV and atom at the Fermi level.", "The resistivity times λ is 18.8 × 10⁻¹⁶ Ω m² along b, 62.5 along c and 632 normal to the bc plane, with a harmonic mean of 42.4."]}, "run_times": {"this_property": ["r²SCAN single point with band energies, 15 runs (32 atoms, 90 k-points): from 48 s (bands at 42 k-points) to 5.9 min (bands at 1,236 k-points) on 16 vCPUs (AMD EPYC), summing to 43 min.", "BoltzTraP2, band interpolation and Boltzmann transport, 5 runs (32 atoms, 7 bands): from 2 s (42 irreducible k-points) to 15 s (1,810 irreducible k-points) on 4 vCPUs (AMD EPYC), summing to 25 s.", "BoltzTraP2, band interpolation and Boltzmann transport (32 atoms, 7 bands, 4,944 irreducible k-points): 76 s on 32 vCPUs (AMD EPYC).", "Together these used 12 vCPU-hours."]}}